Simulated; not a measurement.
{"formula": "KSb(SO4)2", "space_group": "P2_1/c", "property": "Mössbauer parameters", "of": {"nucleus": "121Sb"}, "method": {"name": "r²SCAN", "program": "dft", "known_error": "In our tests its isomer shifts missed 16 measured ones by 0.5 mm/s on average, and its quadrupole couplings missed 83 measured ones of various elements, three of them Sb's, by 10% in the median."}, "notes": ["The parameters are for atoms at rest. Velocities are for the γ ray of 37.13 keV. The coupling is eQVzz, for the ground level's tabulated quadrupole moment Q of −543 mb (Stone, IAEA, INDC(NDS)-0833, 2021).", "The isomer shift is against InSb, from the density at the nucleus by a straight line that is fitted to the measured shifts of 16 sites. In our tests that line put InSb itself at +0.47 mm/s, and not at zero. How well it ranks similar crystals hasn't been tested.", "Spin–orbit coupling is left out, which can move the gradients at and beside Sb. In our tests it moved some heavy elements' by next to nothing, and Bi's in Bi₂Se₃ by over half.", "The remaining notes are on the crystal's structure and ground state.", "The gap in r²SCAN is typically 20 to 30% too narrow, by our tests."], "structure": {"cell": {"a": 10.673, "b": 7.284, "c": 8.863, "beta": 91.33}, "sites": [["K", "4e", 0.1106, 0.1652, 0.3161], ["Sb", "4e", 0.3718, 0.7153, 0.699], ["S", "4e", 0.1478, 0.6942, 0.4293], ["S", "4e", 0.3808, 0.2042, 0.0779], ["O", "4e", 0.0389, 0.6873, 0.9319], ["O", "4e", 0.1351, 0.5401, 0.3275], ["O", "4e", 0.1853, 0.635, 0.5862], ["O", "4e", 0.2607, 0.6849, 0.8819], ["O", "4e", 0.2647, 0.196, 0.5801], ["O", "4e", 0.381, 0.0625, 0.209], ["O", "4e", 0.4059, 0.1115, 0.9363], ["O", "4e", 0.4896, 0.1729, 0.6203]], "relaxed_in": "r²SCAN", "starting_structure": "a calculated one from the Materials Project"}, "values": {"sites": {"Sb": {"isomer_shift_mm_per_s": -6.84, "quadrupole_coupling_mm_per_s": 12.95, "Vzz_1e21_V_per_m2": -29.5, "asymmetry": 0.08, "Vzz_axis": "at 38° to its shortest bond (to O)"}}}, "ground_state": {"method": "r²SCAN", "program": "dft", "energy_above_hull_meV_per_atom": 0, "magnetic_order": "none"}, "notes_on_the_results": {"notes": ["By Löwdin's projections, Sb's valence shell holds 1.80 s and 1.61 p electrons, of which the p orbital along the axis of Vzz holds 0.69 electrons, and the two across it 0.46 each on average. These counts move charge from anions to cations, so they compare only between sites with like neighbours, and to about 0.03 electron. In our tests such counts followed large changes of a gradient, but not always those of about 10%. In a few test crystals an s electron was worth about −19 mm/s of shift, and a p electron +1."]}, "run_times": {"this_property": ["r²SCAN single point with electric field gradients (48 atoms, 75 k-points): 26 s on 16 vCPUs (AMD EPYC).", "r²SCAN single point (48 atoms, 75 k-points): 36 s on 16 vCPUs (AMD EPYC).", "Together these used 17 vCPU-minutes."]}}